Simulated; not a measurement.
{"material": "amorphous SiO₂/largely crystalline HfO₂ with an oxide layer of 75% Ti and 25% Tb", "family": "dipole layers between amorphous silica and largely crystalline hafnia", "design": {"dopant": "Tb", "codopant": "Ti", "share": 75}, "added_cations_1e14_per_cm2": {"Tb": 1.81, "Ti": 5.44}, "method": "Learned potentials made this structure. NEP89 quenched the two films, and PET-MAD relaxed them, and then, with every mass set to 25 u, melted the middle of the stack at 5000 K, held it at 3200 K for 4.5 ps, cooled it to 1400 K in 9 ps and then to 100 K, and relaxed it. r²SCAN in our DFT code at 500 eV (PAW, Γ point, dipole correction) then relaxed it for up to 12 steps, towards 0.12 eV/Å. Atoms tagged 0 stayed where the potentials put them, and those tagged 2 moved as one body. The undoped stacks' and crystalline oxides' values were calculated beforehand in our DFT code, with the same PAW files. A threshold shift is the vacuum step of a blank, which is the same stack with a layer of HfO₂, less this stack's. The learned potential is poor for open 4f shells, so it melted Y in place of Tb, and only the DFT relaxation tells the two apart. There Tb is trivalent, with its 4f electrons held in the core, so their levels are left out of the gap.", "check_against_measurements": "This method missed its check: for six elements, differences between mean shifts were 0.32 V off, where 0.25 was allowed and predicting no change gives 0.44. That supports a large change's direction, and not its size. The other quantities are unchecked. No measured shift was compared for Tb. Measured with Ti alone, in other stacks: about +0.25 V for 1 nm of its oxide (Maeng et al., Applied Physics Letters 96, 082905, 2010).", "limits": "There is no silicon channel, gate metal or fixed charge, and the layer was put at the interface by hand. The potentials have no explicit long-range electrostatics. PET-MAD's energies favour large dipoles more than r²SCAN's do, so it probably exaggerates differences between layers. The slab's free faces can set its gap. The melt's height is fixed by an assumed volume for each oxide, which the added thickness mostly repeats.", "note": "This is one small glass. Its step scatters from glass to glass by 0.6 to 1.2 V, depending on the layer, so only the mean of many is a prediction. A state's shares are as our DFT code divides it among the atoms, and another division would give other shares.", "caution": "Some of these results are doubtful; see the notes after them.", "zero_of_the_shifts": "The blank only adds HfO₂ to HfO₂, which should shift nothing, yet its vacuum step lies 0.26 ± 0.05 V from that of the stack with no layer, for an unknown cause. So the zero of these shifts is unsure by about that much, and those from the blank were mostly more negative than the measured ones. This layer's mean shift is negative from the blank and positive from the stack with no layer, so the calculation doesn't show which way it moves a threshold.", "threshold_shift_of_all_cells_V": {"mean": -0.127, "standard_error": 0.06, "cells": 128, "mean_from_the_stack_with_no_layer": 0.138}, "r2SCAN": {"vacuum_step_hafnia_less_silica_eV": -0.81, "slab_gap_eV": 2.663, "highest_filled_state_shares": {"O": 0.96, "Si": 0.0, "Hf": 0.04, "Tb": 0.0, "Ti": 0.0}, "lowest_empty_state_shares": {"O": 0.17, "Si": 0.01, "Hf": 0.01, "Tb": 0.0, "Ti": 0.81}, "threshold_shift_V": -0.457, "largest_force_left_eV_per_angstrom": 0.103, "dopants": {"Tb": {"effective_coordination_number": 5.81, "oxygen_bond_angstrom": 2.277, "share_of_its_oxygens_on_Si": 0.38, "share_of_its_oxygens_on_Hf": 0.62}, "Ti": {"effective_coordination_number": 4.18, "oxygen_bond_angstrom": 1.859, "share_of_its_oxygens_on_Si": 0.33, "share_of_its_oxygens_on_Hf": 0.54}}, "Si_O_Si_bridges": 42, "oxygens_on_one_Si": 12, "O_O_bonds": 0}, "structure_from_the_learned_potentials": {"cell_angstrom": [10.5, 10.5, 29.0], "elements": "O O Si O O O O O O Si Si O Si Si Si O O O Si O O O Si O O O Si Si O O Si O O O Si O Si O O Si O O O O O Si O Si O Si Si O O Si Si Si O O O O O Si O O O O Si Si O O O O Hf O O Hf Hf O O Hf O O O Hf O O O O O O O O O Hf O O O Hf Hf O O Hf O Hf O O Hf O Hf O Hf O O O Hf O Hf Hf O O O O O Hf Hf O Hf Hf Hf Hf O O O O O O Hf O O O O Hf O O O Tb Ti O O Ti O O O O O O O O O Ti O O O Ti Ti Tb Ti", "tags": "01111011100000101111101111100001011011100010001001100011011011101101010121122121111122211211222211222111122221212111122222112112111111221122222211111111111111111111111", "positions_angstrom": [[4.499, 5.243, 8.1], [2.089, 2.577, 9.664], [5.907, 7.569, 11.115], [3.897, 1.155, 11.096], [8.153, 2.126, 16.554], [5.368, 9.921, 7.93], [7.148, 7.647, 10.096], [9.639, 0.205, 10.569], [8.607, 5.72, 11.197], [0.792, 3.009, 8.751], [7.914, 2.068, 6.476], [8.447, 5.785, 8.61], [2.76, 0.124, 5.736], [0.438, 2.083, 5.966], [8.483, 6.717, 9.969], [2.792, 8.955, 5.322], [0.378, 0.459, 16.0], [0.605, 8.984, 11.955], [7.923, 10.059, 13.257], [3.263, 9.607, 9.632], [8.599, 8.985, 12.277], [0.823, 3.657, 5.581], [3.909, 10.016, 11.033], [6.142, 1.161, 9.929], [8.124, 9.914, 17.182], [7.029, 0.466, 12.286], [3.306, 2.657, 10.75], [3.788, 9.513, 8.123], [1.086, 4.467, 8.032], [6.609, 2.054, 5.471], [2.963, 7.455, 6.153], [5.077, 6.301, 10.541], [4.731, 3.863, 5.846], [3.542, 7.185, 15.925], [4.188, 5.201, 9.715], [4.02, 1.155, 5.317], [3.302, 7.597, 14.342], [1.338, 0.49, 13.59], [4.552, 8.6, 14.12], [8.201, 5.135, 7.153], [9.337, 1.757, 5.723], [6.716, 5.608, 6.584], [10.185, 2.183, 12.345], [8.079, 3.522, 7.18], [2.84, 0.066, 7.355], [6.01, 0.874, 8.346], [4.483, 3.627, 10.119], [5.057, 2.26, 6.004], [9.622, 5.495, 6.382], [9.547, 1.794, 10.888], [6.657, 1.724, 11.357], [3.342, 8.028, 7.63], [1.396, 0.926, 5.276], [5.08, 5.308, 6.571], [1.658, 9.51, 13.044], [6.364, 2.729, 13.953], [7.493, 1.018, 7.667], [2.822, 3.362, 12.127], [5.239, 9.068, 11.116], [1.676, 6.366, 6.17], [2.715, 5.496, 10.364], [6.05, 8.023, 14.109], [10.056, 2.823, 9.75], [4.261, 6.503, 5.773], [3.042, 9.54, 12.269], [9.25, 6.637, 19.484], [0.707, 5.04, 6.52], [9.738, 9.134, 11.127], [0.707, 1.94, 7.548], [0.731, 5.284, 12.565], [5.08, 1.998, 7.616], [8.061, 2.465, 11.047], [8.941, 4.612, 22.185], [5.589, 5.138, 20.094], [5.867, 2.733, 12.393], [3.69, 2.025, 23.291], [7.19, 2.026, 23.293], [3.319, 6.404, 13.282], [5.439, 5.974, 23.666], [3.505, 9.352, 19.213], [4.194, 3.476, 18.891], [1.301, 6.838, 19.111], [7.065, 1.164, 18.82], [7.807, 4.087, 15.964], [0.186, 8.748, 21.909], [8.942, 3.17, 23.715], [3.689, 8.748, 21.906], [1.904, 8.463, 14.291], [6.701, 7.549, 18.615], [3.694, 6.026, 21.707], [9.436, 8.289, 15.121], [5.349, 9.98, 19.997], [7.184, 8.746, 21.908], [8.934, 9.86, 22.192], [7.188, 6.028, 21.707], [8.935, 0.726, 23.665], [1.949, 4.524, 20.109], [8.765, 2.479, 18.523], [5.437, 9.864, 22.195], [7.194, 3.497, 21.899], [1.939, 3.167, 23.709], [0.174, 5.071, 19.335], [5.307, 5.629, 17.537], [1.977, 7.295, 17.236], [8.268, 5.921, 17.045], [0.19, 6.028, 21.706], [5.442, 4.614, 22.184], [5.438, 0.729, 23.672], [0.186, 7.271, 23.296], [7.25, 3.903, 18.007], [3.688, 7.272, 23.295], [2.574, 5.232, 17.592], [8.934, 8.416, 23.72], [3.269, 0.851, 18.863], [6.566, 0.64, 16.415], [10.361, 1.274, 18.624], [7.102, 9.506, 19.026], [0.188, 2.024, 23.289], [1.937, 5.972, 23.662], [3.692, 3.496, 21.897], [1.938, 0.725, 23.662], [0.186, 0.777, 21.706], [10.219, 3.93, 17.747], [7.333, 5.615, 19.139], [7.184, 7.272, 23.296], [8.875, 9.484, 19.99], [10.456, 8.272, 19.711], [1.937, 9.859, 22.19], [5.006, 1.753, 19.134], [3.68, 5.396, 19.4], [2.43, 9.376, 17.476], [8.835, 5.39, 14.63], [5.928, 3.888, 15.098], [8.892, 4.16, 19.971], [3.695, 0.777, 21.708], [1.937, 8.415, 23.718], [1.526, 0.88, 17.67], [0.633, 6.113, 16.175], [7.185, 0.778, 21.709], [0.19, 3.497, 21.895], [5.435, 8.418, 23.724], [1.941, 4.611, 22.184], [8.938, 5.974, 23.664], [5.44, 3.172, 23.71], [10.496, 8.533, 17.609], [4.179, 3.826, 16.603], [5.387, 7.354, 17.112], [5.15, 1.821, 17.163], [6.258, 7.164, 15.476], [10.46, 1.502, 14.148], [6.989, 9.332, 14.359], [2.139, 2.576, 16.921], [5.997, 1.328, 14.658], [8.961, 0.368, 14.221], [7.946, 3.091, 13.999], [2.626, 4.304, 15.081], [6.33, 7.292, 12.691], [1.734, 9.385, 20.078], [3.83, 7.43, 18.584], [2.401, 5.167, 12.192], [9.619, 7.954, 10.024], [5.594, 9.514, 17.36], [0.1, 3.124, 14.961], [9.687, 9.597, 16.315], [9.394, 6.604, 15.805], [9.295, 4.403, 12.639], [1.274, 4.091, 16.111]]}, "structure_after_r2SCAN": {"cell_angstrom": [10.5, 10.5, 29.0], "elements": "O O Si O O O O O O Si Si O Si Si Si O O O Si O O O Si O O O Si Si O O Si O O O Si O Si O O Si O O O O O Si O Si O Si Si O O Si Si Si O O O O O Si O O O O Si Si O O O O Hf O O Hf Hf O O Hf O O O Hf O O O O O O O O O Hf O O O Hf Hf O O Hf O Hf O O Hf O Hf O Hf O O O Hf O Hf Hf O O O O O Hf Hf O Hf Hf Hf Hf O O O O O O Hf O O O O Hf O O O Tb Ti O O Ti O O O O O O O O O Ti O O O Ti Ti Tb Ti", "tags": "01111011100000101111101111100001011011100010001001100011011011101101010121122121111122211211222211222111122221212111122222112112111111221122222211111111111111111111111", "positions_angstrom": [[4.499, 5.243, 8.1], [2.068, 2.522, 9.643], [5.782, 7.513, 11.094], [3.843, 1.112, 11.104], [7.745, 1.838, 16.427], [5.368, 9.921, 7.93], [6.997, 7.589, 10.04], [9.409, 0.179, 10.404], [8.427, 5.716, 11.203], [0.792, 3.009, 8.751], [7.914, 2.068, 6.476], [8.447, 5.785, 8.61], [2.76, 0.124, 5.736], [0.438, 2.083, 5.966], [8.364, 6.695, 9.961], [2.792, 8.955, 5.322], [0.039, 0.256, 15.877], [0.374, 9.092, 11.919], [7.691, 9.988, 13.164], [3.236, 9.584, 9.617], [8.346, 8.952, 12.136], [0.823, 3.657, 5.581], [3.826, 9.979, 11.04], [6.062, 1.13, 9.915], [7.708, 9.696, 17.007], [6.928, 0.54, 12.253], [3.269, 2.61, 10.735], [3.788, 9.513, 8.123], [1.086, 4.467, 8.032], [6.609, 2.054, 5.471], [2.963, 7.455, 6.153], [4.918, 6.27, 10.542], [4.731, 3.863, 5.846], [3.199, 7.036, 15.82], [4.1, 5.152, 9.685], [4.02, 1.155, 5.317], [3.026, 7.501, 14.251], [1.24, 0.486, 13.607], [4.292, 8.487, 14.057], [8.201, 5.135, 7.153], [9.337, 1.757, 5.723], [6.716, 5.608, 6.584], [9.977, 2.001, 12.299], [8.079, 3.522, 7.18], [2.84, 0.066, 7.355], [6.01, 0.874, 8.346], [4.427, 3.585, 10.08], [5.057, 2.26, 6.004], [9.622, 5.495, 6.382], [9.414, 1.753, 10.794], [6.562, 1.772, 11.298], [3.342, 8.028, 7.63], [1.396, 0.926, 5.276], [5.08, 5.308, 6.571], [1.486, 9.52, 12.987], [6.112, 2.652, 13.856], [7.493, 1.018, 7.667], [2.754, 3.298, 12.103], [5.153, 9.032, 11.168], [1.676, 6.366, 6.17], [2.596, 5.392, 10.282], [5.797, 7.928, 14.054], [10.041, 2.808, 9.741], [4.261, 6.503, 5.773], [2.858, 9.494, 12.194], [8.727, 6.373, 19.398], [0.707, 5.04, 6.52], [9.536, 9.148, 11.04], [0.707, 1.94, 7.548], [0.538, 5.104, 12.412], [5.08, 1.998, 7.616], [7.955, 2.514, 10.93], [8.393, 4.114, 21.993], [5.056, 4.792, 19.917], [5.718, 2.778, 12.272], [3.142, 1.527, 23.099], [6.642, 1.528, 23.101], [3.078, 6.314, 13.195], [4.891, 5.476, 23.474], [2.994, 9.084, 19.104], [3.716, 3.206, 18.656], [0.77, 6.527, 18.893], [6.589, 0.923, 18.681], [7.626, 3.866, 15.882], [-0.362, 8.251, 21.717], [8.394, 2.672, 23.523], [3.141, 8.25, 21.714], [1.652, 8.392, 14.169], [6.232, 7.306, 18.505], [3.146, 5.528, 21.515], [9.001, 8.11, 14.902], [4.855, 9.631, 19.822], [6.636, 8.249, 21.716], [8.386, 9.363, 22.0], [6.64, 5.53, 21.515], [8.387, 0.228, 23.473], [1.421, 4.184, 19.896], [8.291, 2.194, 18.393], [4.889, 9.366, 22.003], [6.646, 3.0, 21.707], [1.391, 2.669, 23.517], [-0.374, 4.812, 19.233], [4.931, 5.424, 17.396], [1.559, 7.069, 17.079], [7.904, 5.722, 16.94], [-0.358, 5.53, 21.514], [4.894, 4.116, 21.992], [4.89, 0.231, 23.48], [-0.362, 6.773, 23.103], [6.802, 3.655, 17.816], [3.14, 6.774, 23.103], [2.19, 5.004, 17.378], [8.386, 7.918, 23.528], [2.811, 0.59, 18.741], [6.157, 0.422, 16.193], [9.94, 1.062, 18.481], [6.607, 9.28, 18.844], [-0.36, 1.527, 23.097], [1.389, 5.474, 23.47], [3.144, 2.998, 21.705], [1.39, 0.228, 23.47], [-0.362, 0.279, 21.514], [9.679, 3.715, 17.576], [6.792, 5.341, 18.995], [6.636, 6.774, 23.104], [8.362, 9.183, 19.803], [9.929, 8.007, 19.446], [1.389, 9.361, 21.998], [4.543, 1.501, 18.915], [3.163, 5.096, 19.238], [1.953, 9.134, 17.356], [8.518, 5.249, 14.52], [5.708, 3.8, 14.992], [8.352, 3.838, 19.819], [3.147, 0.279, 21.516], [1.389, 7.917, 23.526], [1.112, 0.705, 17.543], [0.265, 5.923, 15.968], [6.637, 0.28, 21.517], [-0.358, 2.999, 21.703], [4.887, 7.921, 23.532], [1.393, 4.113, 21.992], [8.39, 5.476, 23.472], [4.892, 2.674, 23.518], [9.994, 8.243, 17.352], [3.88, 3.615, 16.392], [4.984, 7.162, 16.991], [4.692, 1.535, 16.961], [5.988, 7.075, 15.412], [10.238, 1.361, 14.118], [6.663, 9.311, 14.232], [1.74, 2.386, 16.781], [5.609, 1.26, 14.484], [8.752, 0.172, 14.182], [7.711, 2.894, 13.931], [2.277, 4.1, 14.904], [6.163, 7.191, 12.668], [1.194, 9.058, 19.901], [3.344, 7.166, 18.478], [2.222, 5.063, 12.097], [9.486, 7.93, 9.986], [5.185, 9.279, 17.172], [-0.292, 2.998, 14.88], [9.25, 9.431, 16.082], [9.008, 6.468, 15.712], [9.073, 4.272, 12.574], [0.968, 3.945, 15.995]]}, "notes_on_the_results": {"known_limit": "Where our DFT code holds a lanthanide's 4f shell in the core, it uses pslibrary's PAW files with an added f projector. That projector was set by agreement with VASP, so a repeat in VASP isn't wholly independent. "}, "run_times": ["melt and quench of 2 cells with the learned potential PET-MAD, 64 runs (167 atoms): 2,082 to 5,155 s each on 4 vCPUs (AMD EPYC, Intel Xeon).", "r²SCAN relaxation in our DFT code, 128 runs (167 atoms): 120 to 1,335 s each on 16 vCPUs (AMD EPYC, Intel Xeon).", "HSE06 single point in our DFT code, 4 runs (167 atoms): 457 to 1,070 s each on 16 vCPUs (AMD EPYC, Intel Xeon)."]}